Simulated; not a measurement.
{"formula": "SrTiO3", "space_group": "P4mm", "property": "point defect", "of": {"defect": "interstitial Ti"}, "method": {"name": "DD-RSH-CAM supercell at one k-point, with the atoms held where r²SCAN left them after a search in PBEsol, and corrected for its size", "program": "Our DFT code for the hybrid's energies, with VASP 6.6.1 for the search and the defect's orbitals, our DFT code for the band gap and the permittivities, and pydefect 0.10.1 for the correction", "known_error": "This sort of defect wasn't checked systematically, but donors' levels deeper than 0.1 eV were 0.4 eV from measured ones on average, and anion vacancies' 0.2 eV. Those checks against measurement, and any on this hybrid's levels in the notes, took its energies from VASP, and weren't repeated with our DFT code's, which are used here."}, "notes": ["Where Ti has a partly filled d or f shell, its levels are less sure, since its structures and spins come from semilocal functionals, and a hybrid too can misplace such a shell.", "Each charge's spin was chosen at a k-point that splits degenerate levels, and in PBEsol unless another came close there, so a higher one may be the true one. Only its likeliest places were calculated, so a lower one may have been missed. Only the nearest neighbours are listed, so longer bonds may be left out.", "The remaining notes are on the crystal's structure and ground state.", "The gap in r²SCAN is typically 20 to 30% too narrow, by our tests."], "caution": "Some of these results are doubtful; see the notes after them.", "values": {"host_band_gap_eV": 4.32, "stable_charges": null, "transition_levels": [{"charges": "+4/+3", "above_valence_band_eV": 2.7, "below_conduction_band_eV": 1.62}, {"charges": "+3/+2", "above_valence_band_eV": null, "below_conduction_band_eV": null}, {"charges": "+2/+1", "above_valence_band_eV": null, "below_conduction_band_eV": null}, {"charges": "+1/0", "above_valence_band_eV": null, "below_conduction_band_eV": null}]}, "structure": {"cell": {"a": 3.904, "c": 3.922}, "sites": [["Sr", "1a", 0, 0, 0], ["Ti", "1b", 0.5, 0.5, 0.4965], ["O", "1b", 0.5, 0.5, 0.0161], ["O", "2c", 0.5, 0, 0.516]], "relaxed_in": "r²SCAN", "starting_structure": "a calculated one from the Open Quantum Materials Database"}, "ground_state": {"method": "r²SCAN", "program": "our DFT code", "energy_above_hull_meV_per_atom": 0, "magnetic_order": "none"}, "notes_on_the_results": {"notes": ["By its imaginary polar vibration the perfect crystal would distort at 0 K, and these numbers are for the undistorted form.", "Charges from +4 to +2 were calculated, in a supercell of 60 atoms whose images lie 9.6 Å apart. There, at one mean-value k-point, away from Γ, VASP relaxed eight defect structures with PBEsol, and then, with r²SCAN, the best at each charge that the defect held. A relaxation stops, often at its first step in the second functional, once it is predicted to gain under 4 meV more in the first or 8 meV in the second, and that gain is counted. One that runs out of steps may have up to 50 meV left. The size correction (after Kumagai and Oba) uses a static permittivity taken as 109 to over 200 by axis. In our DFT code's perturbation theory with r²SCAN a polar vibration is imaginary, at 51i cm⁻¹, so the crystal has no static permittivity of its own, and that vibration is taken as real and very soft.", "VASP then ran DD-RSH-CAM on four of the defect's structures and on the perfect cell, with the atoms held. Those are the states that were stable in r²SCAN or might become so, with any other spin that lay lowest in PBEsol but that neither of the two could hold, and the hybrid hasn't tested any other charge. The valence-band top is the perfect cell's highest level, moved by r²SCAN's step from its k-point to the true top, and the gap of 4.3 eV is DD-RSH-CAM's by our DFT code. DD-RSH-CAM's share of exact exchange falls from 100% at short range to 18% at long range, which is the inverse of the crystal's electronic permittivity, and is half way between at 0.3 Å. Where a band edge is made of d levels whose shell isn't full, DD-RSH-CAM's gap can be far too wide: by 1 to 3 eV in the monoxides from MnO to NiO (Liu et al., 2020, J. Phys.: Condens. Matter 32, 015502). In our tests it is 0.7 eV too wide in TiO₂, whose shell is empty, and in LiCoO₂, whose cobalt has no moment, it is 6.5 eV where HSE06 gives 4.2. Our DFT code then ran each of VASP's DD-RSH-CAM supercells again, with its own PAW files, starting from VASP's spins, and sought no other spin. The hybrid's energies and forces, the potentials for its size corrections and the perfect cell's levels are all our DFT code's. VASP's runs give only the shapes and heights of the defect's orbitals, which decide whether a state counts, and the atoms' shares of the spin.", "A carrier that is widely spread in r²SCAN isn't shown to be localised in the hybrid. In so small a cell its exchange with itself and the size correction then make its level too deep, so that isn't settled.", "As the Fermi level rises through the gap, the defect's charge seems to go from +4 to +3, then +2, then +1, then 0. (+4/+3) lies 2.70 eV above the valence-band top and 1.62 eV below the conduction-band bottom. (+3/+2) isn't settled, and came out 4.15 eV above the valence-band top and 0.17 eV below the conduction-band bottom. (+2/+1) isn't settled: at a charge of +1, its electron might trap itself in so polar a crystal, and no distortion that would trap it was calculated. (+1/0) isn't settled: at a charge of +1, its electron might trap itself in so polar a crystal, and no distortion that would trap it was calculated. It isn't known whether the defect can turn negative.", "Counting from the valence-band top, the study from r²SCAN's energies, in HSE06's gap of 3.4 eV, has (+4/+3) at 2.55 eV; (+3/+2) not settled; (+2/+1) not settled; (+1/0) not settled. That puts (+4/+3) 0.81 eV below HSE06's conduction-band bottom. That study's energy at a charge of +3 isn't plain r²SCAN's, whose self-interaction tends to spread a carrier. The trapped electron's energy is taken from its orbital, as calculated in the same structure without that carrier. Not all of that study's levels are settled. That study's figures are by VASP.", "At a charge of +4, it has 5 O at 1.81 to 2.02 Å, and one O atom has moved 0.9 Å towards it. At a charge of +3, with one unpaired electron and 85% of the atoms' spin on one Ti, it has 5 O at 1.88 to 2.13 Å, and one Sr atom has moved 0.8 Å away from it. At a charge of +2, it has 4 O at 1.92 Å.", "At a charge of +4, DD-RSH-CAM leaves a force of 1.1 eV/Å, net of any in the perfect cell, on an atom, so that state might gain up to some tenths of an eV by relaxing. With self-interaction taken out, the study in r²SCAN traps an electron 0.81 eV from the conduction-band bottom, at a charge of +3. Methods can differ by half an eV or more on such a carrier, even on one structure."]}, "run_times": {"this_property": ["Our DFT code, r²SCAN DFPT permittivity and Born charges with their ground state (5 atoms, 250 k-points, further k-points of its own for the field's response): 12 s on 4 vCPUs (AMD EPYC).", "Our DFT code, RPA@r²SCAN dielectric matrix at one q-point with its ground state (5 atoms, 8 k-points, 536 empty bands, 150 eV screening cutoff): 9 s on 4 vCPUs (AMD EPYC).", "Our DFT code, DD-RSH-CAM single point (5 atoms, 128 k-points): 12 s on 16 vCPUs (AMD EPYC).", "Our DFT code, DD-RSH-CAM's screened stand-in single point with band energies (5 atoms, 128 k-points, bands at 2 k-points): 14 s on 16 vCPUs (AMD EPYC).", "Our DFT code, r²SCAN single point, 2 runs (5 atoms): 5 s (128 k-points) and 13 s (588 k-points) on 4 vCPUs.", "Our DFT code, HSE06 single point with band energies (5 atoms, 128 k-points, bands at 2 k-points): 11 s on 16 vCPUs (AMD EPYC).", "Our DFT code, r²SCAN single point with band energies (5 atoms, 384 k-points, bands at 4 k-points): 6 s on 4 vCPUs (AMD EPYC).", "Our DFT code, r²SCAN DFPT Γ-point phonons, permittivity and Born charges with their ground state (5 atoms, 250 k-points, further k-points of its own for the field's response): 21 s on 4 vCPUs (AMD EPYC).", "pydefect, finite-size charge corrections, 25 runs: 2 to 5 s each on 4 vCPUs (AMD EPYC), summing to 75 s.", "Our DFT code, DD-RSH-CAM single point of a supercell, 5 runs (1 k-point): from 93 s (60 atoms) to 14 min (61 atoms, spin-polarised) on 4 vCPUs (Intel Xeon), summing to 30 min.", "Its runs, timed or not, include those on the perfect crystal, and the semilocal search for the defect's structures."]}}